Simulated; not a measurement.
{"formula": "NiGe", "space_group": "P6_3/mmc", "property": "surface energy and work function", "of": {"face": "(1 0 -1 1)", "termination": "half a plane of Ni, with Ge at 1.10 Å beneath it as cut"}, "method": {"name": "r²SCAN on a slab", "program": "dft", "known_error": "In our r²SCAN tests, work functions were 0.2 eV too low on average and up to 0.7 (37 faces of 16 crystals), and five elements' mean surface energies within 21% of measurement; compounds' are untested."}, "notes": ["The slab has no spin, so any moment that Ni would take up at the face is left out.", "The surface stress is rough: in our test on one face of a metal, it went from 0.8 to 1.9 N/m with the mesh and the thickness.", "The cut leaves half of one plane on each side, and a face that ends in a whole plane can have very different values.", "The cut breaks 23.9 Ni–Ge (2.41 Å) and 4.8 Ni–Ni (2.44 Å) bonds per nm², for the two new faces together.", "The slab is bare and stoichiometric. A learned potential (PET-OMat) chose its cut and starting positions, from which r²SCAN relaxed it. A reconstruction may have been missed, and no other thickness was tried."], "caution": "Some of these results are doubtful; see the notes after them.", "values": {"surface_energy_J_per_m2": 1.29, "work_function_eV": 4.53, "tensile_surface_stress_averaged_over_directions_N_per_m": -0.7, "outer_atoms_move_out_from_slab_middle_A": {"Ni": -2.15}}, "structure": {"cell": {"a": 3.609, "c": 4.879}, "sites": [["Ni", "2a", 0, 0, 0], ["Ge", "2c", "1/3", "2/3", 0.25]], "relaxed_in": "r²SCAN", "starting_structure": "a calculated one from the Alexandria database", "slab": {"atoms": 48, "thickness_A": 15.8, "surface_cell": {"a": 6.07, "b": 7.22, "gamma": 107.3}}}, "ground_state": {"method": "r²SCAN", "program": "dft", "energy_above_hull_meV_per_atom": 28, "magnetic_order": "none"}, "notes_on_the_results": {"notes": ["Relaxing forms new Ni–Ge bonds of 2.36 Å in place of severed ones.", "It moves Ni atoms by up to 2.2 Å, so the values are of a face that has rearranged, and may no longer end as it was cut.", "The remaining notes are on the crystal's structure and ground state.", "The crystal lies 28 meV per atom above another structure of this formula, a measured one (COD 9008935) in space group Pnma."]}, "run_times": {"this_property": ["The learned potential PET-OMat, first guess at the structure, which DFT may not use (4 atoms): 9 s on 4 vCPUs (Intel Xeon).", "The learned potential PET-OMat, screening and relaxations of candidate slabs, 3 runs (at most 112 atoms): from 23 s (1 face) to 3.3 min (13 faces) on 16 vCPUs, summing to 4.3 min.", "r²SCAN relaxation in a fixed cell, 5 runs (cell with vacuum): from 12 s (12 atoms, 100 k-points, 5 steps) to 2.2 min (48 atoms, 30 k-points, 7 steps) on 16 vCPUs (AMD EPYC), summing to 4.4 min.", "r²SCAN single point, 6 runs: from 13 s (8 atoms, 1,890 k-points) to 88 s (48 atoms, 72 k-points, cell with vacuum) on 16 vCPUs (AMD EPYC), summing to 4.1 min.", "r²SCAN single point, 3 runs: from 16 s (4 atoms, 3,150 k-points) to 27 s (4 atoms, 3,780 k-points) on 4 vCPUs (AMD EPYC), summing to 68 s.", "Together these used 3.5 vCPU-hours.", "These runs were for 5 cuts of its faces together."]}}